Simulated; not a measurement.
{"formula": "NaBH4", "space_group": "P4_2/nmc", "property": "spin–orbit splittings at the band edges", "method": {"name": "r²SCAN with spin–orbit coupling", "program": "dft", "known_error": "In our tests on 11 semiconductors with no atom heavier than tellurium, r²SCAN's split-off energies were typically 5% under the measured ones (in Carrier and Wei, arXiv:cond-mat/0403409), while its gaps are usually too narrow, and its spin splittings have had only one test against measurement (Sakano et al., arXiv:1205.3005)."}, "notes": ["The bands, and so the gap, were made self-consistent with spin–orbit coupling, with no atom moved.", "The crystal has an inversion, which with time reversal keeps every level twofold, so no band's spins are split.", "Coordinates of k are in the reciprocal axes of the conventional cell.", "The remaining notes are on the crystal's structure and ground state.", "The gap in r²SCAN is typically 20 to 30% too narrow, by our tests."], "caution": "The crystal's structure or ground state is in some doubt; see the notes after the results.", "structure": {"origin_choice": 2, "cell": {"a": 4.294, "c": 5.803}, "sites": [["Na", "2a", 0.75, 0.25, 0.75], ["B", "2b", 0.75, 0.25, 0.25], ["H", "8g", 0.25, 0.5175, 0.6295]], "relaxed_in": "r²SCAN", "starting_structure": "a calculated one from the Materials Project"}, "values": {"r²SCAN_gap_without_the_coupling_eV": 6.84, "r²SCAN_gap_with_the_coupling_eV": 6.84, "valence_top_at": "Γ", "conduction_bottom_at": "near k = (0, 0, 0.23)", "valence_spin_splitting_meV": 0, "valence_spin_splitting_coefficient_α_eV_Å": 0, "conduction_spin_splitting_meV": 0, "conduction_spin_splitting_coefficient_α_eV_Å": 0}, "ground_state": {"method": "r²SCAN", "program": "dft", "energy_above_hull_meV_per_atom": 0, "magnetic_order": "none"}, "notes_on_the_results": {"notes": ["Without the coupling, neither edge is a threefold level that lies clear of the other bands, so no split-off energy is given.", "The remaining notes are on the crystal's structure and ground state.", "The crystal's relaxation began in space group P-42_1c with 12 atoms in the primitive cell, and ended within 0.03 Å of the higher symmetry of space group P4_2/nmc."]}, "run_times": {"this_property": ["r²SCAN+SOC single point with band energies (12 atoms, 96 k-points, with a search for the band edges over many further k-points): 6 s on 16 vCPUs (AMD EPYC)."]}}